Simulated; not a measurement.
{"formula": "Mg2GaPN4", "space_group": "Pmn2_1", "property": "point defect", "of": {"defect": "interstitial Ga"}, "method": {"name": "HSE06 supercell at one k-point, with the atoms held where r²SCAN left them after a search in PBEsol, and corrected for its size", "program": "VASP 6.6.1, with our DFT code for the band gap and the permittivities, and pydefect 0.10.1 for the correction", "known_error": "This sort of defect wasn't checked systematically, but donors' levels deeper than 0.1 eV were 0.3 eV from measured ones on average, and anion vacancies' 0.5 eV."}, "notes": ["Charges from +3 to +1 were calculated, in a supercell of 64 atoms whose images lie 9.8 Å apart. There, at one mean-value k-point, away from Γ, VASP relaxed 25 defect structures with PBEsol, and then, with r²SCAN, the best at each charge that the defect held. A relaxation stops, often at its first step in the second functional, once it is predicted to gain under 4 meV more in the first or 8 meV in the second, and that gain is counted. One that runs out of steps may have up to 50 meV left. The size correction (after Kumagai and Oba) uses a static permittivity of 7.3 to 9.7 by axis.", "Only its likeliest places were calculated, so a lower one may have been missed. Only the nearest neighbours are listed, so longer bonds may be left out.", "Each charge's spin was chosen at a k-point that splits degenerate levels, and in PBEsol unless another came close there, so a higher one may be the true one.", "The remaining notes are on the crystal's structure and ground state.", "The gap in r²SCAN is typically 20 to 30% too narrow, by our tests."], "caution": "Some of these results are doubtful; see the notes after them.", "structure": {"cell": {"a": 6.144, "b": 5.633, "c": 5.075}, "sites": [["Mg", "4b", 0.2479, 0.171, 0], ["Ga", "2a", 0, 0.3542, 0.4933], ["P", "2a", 0, 0.6644, 0.9904], ["N", "2a", 0, 0.3924, 0.1112], ["N", "2a", 0, 0.6553, 0.667], ["N", "4b", 0.2226, 0.8126, 0.089]], "relaxed_in": "r²SCAN", "starting_structure": "a calculated one from the Alexandria database"}, "values": {"host_band_gap_eV": 4.05, "stable_charges": null, "transition_levels": [{"charges": "+3/+1", "above_valence_band_eV": 2.14, "below_conduction_band_eV": 1.91}, {"charges": "+1/0", "above_valence_band_eV": null, "below_conduction_band_eV": null}]}, "ground_state": {"method": "r²SCAN", "program": "our DFT code", "energy_above_hull_meV_per_atom": 34, "magnetic_order": "none"}, "notes_on_the_results": {"notes": ["VASP then ran HSE06 on three of the defect's structures and on the perfect cell, with the atoms held. Those are the states that were stable in r²SCAN or might become so, and the hybrid hasn't tested any other charge. The valence-band top is the perfect cell's highest level, moved by r²SCAN's step from its k-point to the true top, and the gap of 4.0 eV is HSE06's by our DFT code.", "The study in r²SCAN has these doubts. No charge more negative than +1 was calculated. The defect may rearrange again to take more carriers, so which of those are stable isn't known. The hybrid ran only on its structures, so a level beside a charge of 0 isn't settled here either.", "As the Fermi level rises through the gap, the defect's charge seems to go from +3 to +1, then 0. (+3/+1) lies 2.14 eV above the valence-band top and 1.91 eV below the conduction-band bottom. It takes more than one electron at once (negative U), and there the charge +2 lies 0.66 eV higher. (+1/0) is shallow: no supercell had that charge, and a hydrogen-like model with a calculated band mass of 0.32 free-electron masses binds it by roughly 0.059 eV. No negative state was found to be stable in the gap.", "At a charge of +3, it has 4 N at 1.93 to 2.04 Å, and one Mg atom has moved 2.5 Å away from it. At a charge of +1, it has 3 N at 1.98 to 2.36 Å, and 2 Mg atoms have moved 0.7 to 0.8 Å away from it.", "Where this defect's charge is +3, an atom has left its site, or a carrier lies some way off, so the defect has no clear centre. The size correction's point charge is then put at whichever of several places, among the defect's parts, makes the correction largest. One point charge describes so extended a defect only roughly, so that energy and its levels are less sure.", "No run was made at a charge of 0, so a deeper state there isn't ruled out. No run was made at a negative charge, since the search stops where PBEsol shows no level of the defect's own for more electrons, so such a state isn't ruled out. No search was made for a distortion that traps its electron on the host's atoms, and one so light is taken to stay free. At charges of +3 and +1, 15 of the structures began with this Ga exchanged with a nearby Mg or P, or in a further void, between cations. Low-lying results were relaxed at neighbouring charges too. The promising ones were relaxed with r²SCAN too, and were to count only where they lay over 0.05 eV below the best other structure. In VASP's runs with r²SCAN, those led to a lower structure than the rest of the search did, by 1.84 eV at +3. At +3 this Ga has taken the place of one Mg, and lies 0.15 Å from that site. So the defect is there really Ga on Mg's site, with an interstitial Mg 2.64 Å away. At +3 that Mg has 6 N at 2.06 to 2.42 Å, 2 Mg at 2.41 to 2.44 Å, 1 P at 2.45 Å and 1 Ga at 2.49 Å. No barrier between the forms was calculated, so a higher one may persist, with other levels. Not every stable charge has that form, and a level between two forms holds only in equilibrium, since the atoms have to change places. Once this Ga has the site of one Mg or P, and that atom lies about 3.4 Å away or more, the two are taken as separate defects, and aren't counted here. Those may together cost less.", "HSE06 often makes so wide a gap too narrow, by a few tenths of an eV or, in the widest, by over 2 eV, so levels may lie further from one edge or both than is given, and one just inside the true gap may be missed."]}, "run_times": {"this_property": ["Our DFT code, r²SCAN single point (16 atoms, 54 k-points): 19 s on 4 vCPUs (Intel Xeon Platinum 8375C).", "Our DFT code, HSE06 single point with band energies (16 atoms, 36 k-points, bands at 1 k-point): 40 s on 16 vCPUs (AMD EPYC).", "Our DFT code, r²SCAN single point with band energies (16 atoms, 108 k-points, bands at 4 k-points): 10 s on 4 vCPUs (Intel Xeon 6975P-C).", "Our DFT code, r²SCAN DFPT Γ-point phonons, permittivity and Born charges with their ground state (16 atoms, 54 k-points, further k-points of its own for the field's response): 47 s on 16 vCPUs (AMD EPYC).", "pydefect, finite-size charge corrections, 32 runs: 1 to 4 s each on 4 vCPUs, summing to 79 s.", "Its runs, timed or not, include those on the perfect crystal, and the semilocal search for the defect's structures."]}}